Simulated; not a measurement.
{"material": "Fm-3m Au(100) on Fm-3m TaC(100)", "family": "joints between two conductors", "design": {"substrate": "TaC", "film": "Au", "fit": 1}, "method": "One abrupt interface between two stoichiometric slabs in vacuum, at 0 K, with the film strained to the substrate. Indices are on the axes of each space group's standard setting. Each crystal was relaxed beforehand in r²SCAN+rVV10 in VASP. The learned potential PET-MAD ranked its faces and endings, and with D3 chose the arrangement, and but for magnetic metals and some other magnets set the film's thinning and inner displacements and each slab's far face, which DFT holds as they are. r²SCAN+rVV10 in our DFT code (PAW, 480 eV, dipole correction) relaxed up to 6 Å on each side of the interface, and the same atoms of each slab alone, for up to three pairs of endings. The values are those of the pair with the highest work of separation less the cost of its two cuts, which is the potential's less what the bare slabs gain in DFT.", "check_against_measurements": {"summary": "The works were compared with published values for 30 pairs. The 6 pairs of solid elements, whose values rest on estimated surface energies, were 0.27 J/m² off (root mean square), but the 24 of a metal on a carbide, nitride or boride, mostly measured as liquid drops and then raised by 28% (the median by which the solid metals' calculated surface energies exceed their liquids' measured surface tensions), were 1.3 J/m² too high on average, and their differences hardly beat predicting none (1.15 against 1.26 J/m²). The work functions of 41 faces, nearly all of elements, were 0.31 eV off, and 0.11 eV too low on average. Works between other compounds, and the distance, are unchecked. About a fifth of the library was added after this comparison: most of its magnets, ordered alloys and semimetals, every crystal of over 24 atoms, and those with Pr, Nd or a noble gas.", "properties": {"work of separation": {"bar": "missed, with an error in a change of 1.18 J/m², against a bar of 0.45 and 1.44 for predicting no change", "least_change_taken_as_resolved": "1.45 J/m²"}, "contact potential": {"bar": "missed, with an error in a change of 0.41 eV, against a bar of 0.30 and 0.82 for predicting no change", "least_change_taken_as_resolved": "0.45 eV"}}}, "warnings": ["Nothing tests how far the two crystals would react in time, or whether this interface could be grown. Other faces, endings or oxygen contents can give very different values."], "substrate": {"formula": "TaC", "space_group": "Fm-3m", "lattice_lengths_A": [4.455, 4.455, 4.455], "face": "(100)", "cells_in_the_ending": 1, "outer_planes_before_relaxing": "TaC, TaC at 2.2 Å", "on_the_relaxed_bare_face": "each element's outermost atom lies at a depth of 0.0 Å for C and 0.2 Å for Ta", "bare_work_function_eV": 3.68}, "film": {"formula": "Au", "space_group": "Fm-3m", "lattice_lengths_A": [4.112, 4.112, 4.112], "face": "(100)", "cells_in_the_ending": 1, "outer_planes_before_relaxing": "Au, Au at 2.1 Å", "note": "The lattice lengths are the unstrained crystal's, and the bare levels the strained film's.", "bare_work_function_eV": 5.17}, "fit": "5 cells of Au(100) on 4 of TaC(100), with [031] along [011], in 39.7 Å² and 78 atoms; the film is strained by −3.1% and −3.1% in the plane and +4.7% along its normal", "values": {"work_of_separation_J_per_m2": 1.87, "shortest_distance_across_A": 2.29, "contact_potential_eV": 1.49}, "standard_errors": {}, "definitions": {"work_of_separation_J_per_m2": "The energy to part the interface into two relaxed slabs, with the film still strained.", "shortest_distance_across_A": "The shortest distance between an atom of the substrate and one of the film.", "contact_potential_eV": "The film's work function less the substrate's, on the bare faces that join."}, "search": ["the learned potential PET-MAD, with D3's dispersion, relaxed 32 placings, and has a work of separation of 1.80 J/m² for this one", "TaC ends, before relaxing and in one cell of its face, in TaC, TaC at 2.2 Å"], "other_endings": [], "bonding": "shortest distance across 2.29 Å (Au–C, the film's atom first); contacts within 1.17 times their covalent radii and 0.7 Å of both atoms' shortest: Au–C 2.5 per nm² at 2.29 Å, Au–Ta 20.2 per nm² at 2.86–3.51 Å", "structure": {"cell_A": [[6.301, 0.0, 0.0], [0.0, 6.301, 0.0], [0.0, 0.0, 38.4]], "symbols": "Ta C Ta C Ta C Ta C Ta C Ta C Ta C Ta C Ta C Ta C Ta C Ta C Ta C Ta C Ta C Ta C Ta C Ta C Ta C Ta C Ta C Ta C Ta C Ta C Au Au Au Au Au Au Au Au Au Au Au Au Au Au Au Au Au Au Au Au Au Au Au Au Au Au Au Au Au Au", "substrate_atoms": 48, "positions_from_the_learned_potential_A": [[1.58, 1.58, 7.14], [0.0, 3.15, 6.92], [0.0, 6.3, 9.28], [1.58, 1.58, 9.2], [1.58, 1.58, 11.45], [3.15, -0.0, 11.45], [0.0, 6.3, 13.69], [1.58, 1.58, 13.67], [1.58, 1.57, 15.87], [0.0, 6.3, 15.94], [0.01, 6.26, 18.05], [1.58, 1.57, 18.17], [1.58, 4.73, 7.14], [0.0, 0.0, 6.92], [0.0, 3.15, 9.28], [1.58, 4.73, 9.2], [1.58, 4.73, 11.45], [3.15, 3.15, 11.45], [6.3, 3.15, 13.69], [1.57, 4.72, 13.65], [1.58, 4.72, 15.85], [0.0, 3.15, 15.93], [6.27, 3.13, 18.05], [1.58, 4.72, 18.15], [4.73, 1.58, 7.14], [3.15, 3.15, 6.92], [3.15, 6.3, 9.28], [4.73, 1.58, 9.2], [4.73, 1.58, 11.45], [6.3, -0.0, 11.45], [3.16, 6.3, 13.69], [4.73, 1.57, 13.65], [4.72, 1.57, 15.85], [3.15, 6.3, 15.94], [3.18, 0.01, 18.06], [4.73, 1.57, 18.15], [4.73, 4.73, 7.14], [3.15, 0.0, 6.92], [3.15, 3.15, 9.28], [4.73, 4.73, 9.2], [4.73, 4.73, 11.45], [6.3, 3.15, 11.45], [3.16, 3.15, 13.69], [4.73, 4.73, 13.64], [4.72, 4.72, 15.83], [3.15, 3.15, 15.94], [3.14, 3.18, 18.05], [4.73, 4.72, 18.1], [2.18, 3.41, 31.48], [2.81, 5.3, 29.32], [2.18, 3.41, 27.15], [2.81, 5.31, 25.0], [2.18, 3.4, 22.84], [2.83, 5.28, 20.71], [3.44, 0.89, 31.48], [4.07, 2.78, 29.32], [3.44, 0.89, 27.15], [4.08, 2.78, 25.0], [3.42, 0.9, 22.83], [4.1, 2.8, 20.73], [5.96, 2.15, 31.48], [0.29, 4.04, 29.32], [5.96, 2.15, 27.15], [0.3, 4.05, 25.0], [5.99, 2.15, 22.83], [0.28, 4.06, 20.73], [0.92, 5.93, 31.48], [1.55, 1.52, 29.32], [0.92, 5.93, 27.15], [1.56, 1.52, 25.0], [0.94, 5.96, 22.83], [1.56, 1.52, 20.43], [4.7, 4.67, 31.48], [5.33, 0.26, 29.32], [4.7, 4.67, 27.15], [5.34, 0.27, 25.0], [4.71, 4.68, 22.9], [5.32, 0.25, 20.73]], "relaxed_positions_A": [[1.58, 1.58, 7.14], [0.0, 3.15, 6.92], [0.0, 6.3, 9.28], [1.58, 1.58, 9.2], [1.58, 1.58, 11.45], [3.15, 0.0, 11.45], [0.01, 6.3, 13.71], [1.58, 1.58, 13.67], [1.58, 1.58, 15.9], [0.0, 6.3, 15.94], [0.01, 6.27, 18.07], [1.58, 1.58, 18.19], [1.58, 4.73, 7.14], [0.0, 0.0, 6.92], [0.0, 3.15, 9.28], [1.58, 4.73, 9.2], [1.58, 4.73, 11.45], [3.15, 3.15, 11.45], [6.3, 3.14, 13.71], [1.58, 4.73, 13.66], [1.58, 4.73, 15.89], [0.0, 3.15, 15.94], [6.27, 3.15, 18.07], [1.58, 4.73, 18.15], [4.73, 1.58, 7.14], [3.15, 3.15, 6.92], [3.15, 6.3, 9.28], [4.73, 1.58, 9.2], [4.73, 1.58, 11.45], [6.3, 0.0, 11.45], [3.15, 6.31, 13.71], [4.73, 1.58, 13.66], [4.73, 1.58, 15.89], [3.15, 6.3, 15.94], [3.18, 0.01, 18.08], [4.73, 1.58, 18.15], [4.73, 4.73, 7.14], [3.15, 0.0, 6.92], [3.15, 3.15, 9.28], [4.73, 4.73, 9.2], [4.73, 4.73, 11.45], [6.3, 3.15, 11.45], [3.14, 3.15, 13.71], [4.73, 4.73, 13.66], [4.73, 4.72, 15.89], [3.15, 3.15, 15.94], [3.15, 3.18, 18.07], [4.73, 4.73, 18.11], [2.18, 3.41, 31.5], [2.81, 5.3, 29.34], [2.18, 3.41, 27.17], [2.8, 5.3, 25.03], [2.18, 3.4, 22.87], [2.83, 5.31, 20.75], [3.44, 0.89, 31.5], [4.07, 2.78, 29.34], [3.44, 0.89, 27.17], [4.08, 2.78, 25.03], [3.43, 0.9, 22.86], [4.07, 2.8, 20.76], [5.96, 2.15, 31.5], [0.29, 4.04, 29.34], [5.96, 2.15, 27.17], [0.3, 4.05, 25.03], [5.98, 2.15, 22.87], [0.28, 4.04, 20.77], [0.92, 5.93, 31.5], [1.55, 1.52, 29.34], [0.92, 5.93, 27.17], [1.55, 1.53, 25.03], [0.93, 5.96, 22.87], [1.56, 1.53, 20.48], [4.7, 4.67, 31.5], [5.33, 0.26, 29.34], [4.7, 4.67, 27.17], [5.33, 0.27, 25.03], [4.7, 4.68, 22.95], [5.34, 0.25, 20.76]], "largest_force_eV_per_A": 0.051}, "run_times": ["structure search with the learned potential PET-MAD and D3 (78 atoms): 108 s on 16 vCPUs (AMD EPYC).", "r²SCAN+rVV10 relaxation of a slab in our DFT code, 3 runs (30 to 78 atoms): 38 to 409 s each on 16 vCPUs (AMD EPYC).", "r²SCAN+rVV10 single point of a slab in our DFT code, 3 runs (30 to 78 atoms): 40 to 208 s each on 16 vCPUs (AMD EPYC, Intel Xeon)."]}